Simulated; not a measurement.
{"formula": "Nb3Fe8Rh", "space_group": "P3m1", "property": "plasma frequency and Fermi velocity", "method": {"name": "r²SCAN", "program": "The DFT code and BoltzTraP2 26.3.1", "known_error": "In our tests on 28 metals, its plasma frequencies missed the measured ones by 13% in the median and were mostly too high, most of all in the magnets Fe and FeSn, at 1.7 and 2.6 times the measured."}, "notes": ["BoltzTraP2 interpolated the bands from 419 irreducible k-points. The sums over the Fermi surface are at 300 K, without spin–orbit coupling. The plasma frequency is Drude's, unscreened. All electrons are taken to have one mean free path λ, which isn't calculated. Correlations that make electrons heavier are left out.", "These are the figures of the magnetic order that is given, and can change much with that order.", "The remaining notes are on the crystal's structure and ground state.", "r²SCAN puts the magnetic metals Cr, Fe and Co too low in energy beside many of their compounds, so one that has been made can seem unstable, most of all where that element is among its competing phases.", "r²SCAN can give a metal moments that are too large, or that the real one lacks, and can choose the wrong order."], "values": {"plasma_frequency_eV": 2.03, "rms_fermi_velocity_1e5_m_per_s": 1.39, "resistivity_times_mean_free_path_1e-16_ohm_m2": 18.4, "lowest_plasma_frequency_eV": 1.76, "highest_plasma_frequency_eV": 2.15, "resistivity_times_mean_free_path_along_best_axis_1e-16_ohm_m2": 16.5, "resistivity_times_mean_free_path_along_worst_axis_1e-16_ohm_m2": 23.8, "spin_polarisation_of_current_percent": 6}, "structure": {"cell": {"a": 4.84, "c": 7.896}, "sites": [["Nb", "1a", 0, 0, 0], ["Nb", "1a", 0, 0, 0.3913], ["Nb", "1b", "1/3", "2/3", 0.5333], ["Fe", "1c", "2/3", "1/3", 0.4508], ["Fe", "1c", "2/3", "1/3", 0.9524], ["Fe", "3d", 0.4972, 0.5028, 0.2028], ["Fe", "3d", 0.835, 0.165, 0.703], ["Rh", "1b", "1/3", "2/3", 0.9018]], "relaxed_in": "r²SCAN", "starting_structure": "a calculated one from the Alexandria database"}, "ground_state": {"method": "r²SCAN", "program": "dft", "energy_above_hull_meV_per_atom": 62, "magnetic_order": "ferrimagnetic"}, "notes_on_the_results": {"notes": ["The plasma frequency is 2.15 eV in the ab plane and 1.76 along c, with a root mean square of 2.03.", "The resistivity times λ is 16.5 × 10⁻¹⁶ Ω m² in the ab plane and 23.8 along c, with a harmonic mean of 18.4.", "The mean plasma frequency is 1.48 eV for the majority spin and 1.39 eV for the minority spin, which add in squares. In these sums the two spins have 0.59 and 0.50 states per eV and atom, with root-mean-square velocities of 1.38 and 1.41 × 10⁵ m/s. With one relaxation time, the current's spin polarisation is 6%, in favour of the majority spin."]}, "run_times": {"this_property": ["r²SCAN single point with band energies, 6 runs (12 atoms, 800 k-points, spin-polarised): from 32 s (bands at 210 k-points) to 3.2 min (bands at 320 k-points) on 16 vCPUs, summing to 11 min.", "BoltzTraP2, band interpolation and Boltzmann transport, 3 runs (12 atoms): from 4 s (18 bands, 69 irreducible k-points) to 6 s (19 bands, 419 irreducible k-points) on 4 vCPUs (AMD EPYC), summing to 15 s.", "Together these used 2.9 vCPU-hours."]}}